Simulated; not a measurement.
{"formula": "YHf2Sn", "space_group": "Cmcm", "property": "electric field gradients and quadrupole couplings", "method": {"name": "r²SCAN", "program": "dft", "known_error": "In our tests on 74 crystals, none a known magnet or with a U, 83 quadrupole couplings lay typically 10% from the measured ones, but small ones can be far off, and in four salts with nearly degenerate d orbitals Fe's Mössbauer splittings were mostly 1.6 to 3 times too large."}, "notes": ["The gradients are for atoms at rest. Vzz is the tensor's principal value of largest size. A coupling is the size of eQVzz/h, for the isotope's tabulated quadrupole moment Q (Stone, IAEA, INDC(NDS)-0833, 2021). A site's number counts its element's sites in the structure's order.", "Spin–orbit coupling is left out, which can move the gradients at and beside Hf and Sn. In our tests it moved some heavy elements' by next to nothing, and Bi's in Bi₂Se₃ by over half.", "The gradients are those of the magnetic state, whose order, uneven filling of the orbitals or slight distortion can give a site a gradient or an asymmetry that the structure's symmetry forbids. Where it makes a site's atoms differ, the largest is given. An NQR line leaves out the hyperfine field of that order, which would split it."], "caution": "Some of these results are doubtful; see the notes after them.", "structure": {"cell": {"a": 4.369, "b": 21.06, "c": 4.383}, "sites": [["Y", "4c", 0, 0.1894, 0.25], ["Hf", "4c", 0, 0.5501, 0.25], ["Hf", "4c", 0, 0.9484, 0.25], ["Sn", "4c", 0, 0.3414, 0.25]], "relaxed_in": "r²SCAN", "starting_structure": "a guess, made by putting other elements into another crystal's structure, and relaxing or resizing it with learned potentials"}, "values": {"sites": {"Y": {"Vzz_1e21_V_per_m2": -3.38, "asymmetry": 0.02}, "Hf1": {"Vzz_1e21_V_per_m2": -4.6, "asymmetry": 0.24, "Vzz_axis": "along b", "isotope": "177Hf", "quadrupole_coupling_size_MHz": 375, "highest_NQR_line_MHz": 79.9}, "Hf2": {"Vzz_1e21_V_per_m2": -1.86, "asymmetry": 0.02, "Vzz_axis": "along b", "isotope": "177Hf", "quadrupole_coupling_size_MHz": 152, "highest_NQR_line_MHz": 32.5}, "Sn": {"Vzz_1e21_V_per_m2": 0.83, "asymmetry": 0.75}}}, "ground_state": {"method": "r²SCAN", "program": "dft", "energy_above_hull_meV_per_atom": 0, "magnetic_order": "ferromagnetic", "kind_of_order_is_decided_in_this_method": false}, "notes_on_the_results": {"notes": ["At Y and Sn, a coarser mesh of k-points may change the gradient by up to a quarter, or by 0.04 × 10²¹ V/m² where it is small.", "The remaining notes are on the crystal's structure and ground state.", "The magnetic order is undecided, since the lowest states are too close to rank with confidence. DFT often gives a metal weak moments that the real one lacks, so this one's may not be real."]}, "run_times": {"this_property": ["r²SCAN single point with electric field gradients, 2 runs (8 atoms, spin-polarised): 74 s (900 k-points) and 2.0 min (1,920 k-points) on 16 vCPUs (AMD EPYC)."]}}